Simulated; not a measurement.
{"formula": "MgIr4Al3", "space_group": "P4/mmm", "property": "Mössbauer parameters", "of": {"nucleus": "193Ir"}, "method": {"name": "r²SCAN", "program": "dft", "known_error": "In our tests its isomer shifts missed 7 measured ones by 0.12 mm/s on average, of a range of 2.5, but none was in an alloy."}, "notes": ["The parameters are for atoms at rest. They are calculated with harder PAW data than usual. Velocities are for the γ ray of 73 keV.", "The isomer shift is against Ir metal, from the density at the nucleus by a straight line that is fitted to the measured shifts of 7 sites. So few sites make the known error itself unsure, and five of them are complex ions, which we calculated in salts of our own choice. We have compared this nucleus's splitting with measurement in only one oxide, where they agreed.", "Spin–orbit coupling is left out, which can move the gradients at and beside Ir. In our tests it moved some heavy elements' by next to nothing, and Bi's in Bi₂Se₃ by over half."], "caution": "Some of these results are doubtful; see the notes after them.", "values": {"sites": {"Ir": {"isomer_shift_mm_per_s": -0.43, "quadrupole_splitting_mm_per_s": null}}}, "structure": {"cell": {"a": 4.248, "c": 6.034}, "sites": [["Mg", "1a", 0, 0, 0], ["Ir", "4i", 0, 0.5, 0.2563], ["Al", "1b", 0, 0, 0.5], ["Al", "1c", 0.5, 0.5, 0], ["Al", "1d", 0.5, 0.5, 0.5]], "relaxed_in": "r²SCAN", "starting_structure": "a calculated one from the Alexandria database"}, "ground_state": {"method": "r²SCAN", "program": "dft", "energy_above_hull_meV_per_atom": 0, "magnetic_order": "none"}, "notes_on_the_results": {"notes": ["At Ir the quadrupole splitting comes out as 0.13 mm/s in size. That isn't given as a value, since a coarser mesh of k-points changes it by 0.13 mm/s."]}, "run_times": {"this_property": ["r²SCAN single point with electric field gradients (8 atoms, 3,528 k-points, 800 eV cutoff): 36 s on 16 vCPUs (AMD EPYC).", "r²SCAN single point with electric field gradients (8 atoms, 1,694 k-points, 800 eV cutoff): 60 s on 4 vCPUs (AMD EPYC).", "Together these used 14 vCPU-minutes."]}}